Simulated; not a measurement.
{"formula": "Tm2CdGe2", "space_group": "P4/mbm", "property": "orbital make-up of the electronic states", "method": {"name": "r²SCAN, with Löwdin's projections of the states", "program": "our DFT code", "known_error": "In our tests on 61 crystals, our DFT code and VASP agreed within 0.05 eV on a centre and 1 point on a share nine times in ten, but another choice of orbitals often changes a share by 10 to 60% of itself, and typically moves a centre by 0.1 eV, or by 0.3 for an early metal's d and 0.7 for a metal's p."}, "notes": ["Our DFT code projects the states on free atoms' orbitals, made orthogonal by Löwdin's method, and our own script averages over energy, so counts and shares are approximate.", "A shell's centre is the mean energy of the middle 80% of its filled states, over all its element's atoms, and its marks are the means around their 10% and 90% points. Its count includes its share of the bonds, so a formally empty shell has one too.", "In our tests against measurement (in arXiv:1505.05245 and arXiv:2007.11150), r²SCAN put the d states of Zn and Cd 1.6 to 3.2 eV too high.", "Energies are from the Fermi level, and states are counted down to −17 eV. A shell may have gaps between its marks, so its centre is a mean and needn't be a level. Weight in a distant band can pull a mark far out, and the centre too.", "Densities of states are of both spins, and are converged to about 5%, except beside narrow peaks and in dips. Those at the Fermi level are averaged over about 0.1 eV, so beside a steep edge they take in its tail.", "The rest of the states lies in shells that aren't named, such as most elements' outer s, or in no orbital, as between the atoms. Most metals' empty p shells aren't projected on, so their neighbours' counts and shares take in part of that weight.", "The d shell of Tm is wide enough to take in part of the neighbours' states, so its weight in the filled states and at the Fermi level can be too high.", "The remaining notes are on the crystal's structure and ground state.", "Tm is calculated as trivalent, with its 4f electrons held in the core, so their moment and levels are left out. Its PAW file is pslibrary's, regenerated with an added f projector that was set by agreement with VASP."], "values": {"filled_shells": {"Tm 5d": {"electrons_per_atom": 2.3, "centre_eV": -2.58, "lower_mark_eV": -7.9, "upper_mark_eV": -0.5}, "Cd 4d": {"electrons_per_atom": 9.9, "centre_eV": -9.32, "lower_mark_eV": -9.6, "upper_mark_eV": -8.9}, "Ge 4s": {"electrons_per_atom": 1.3, "centre_eV": -9.14, "lower_mark_eV": -11.0, "upper_mark_eV": -5.1}, "Ge 4p": {"electrons_per_atom": 3.2, "centre_eV": -3.1, "lower_mark_eV": -6.6, "upper_mark_eV": -1.1}}, "states_at_the_fermi_level_per_eV_per_atom": 0.27, "mean_states_per_eV_per_atom_in_ranges_from_the_fermi_level": {"−1.5 to 0 eV": 0.42, "−0.3 to 0 eV": 0.25, "0 to 0.3 eV": 0.26, "0 to 1.5 eV": 0.38}, "shares_at_the_fermi_level_percent": {"Tm 5d": 69, "Ge 4p": 21, "Cd 4d": 1, "Ge 4s": 1, "the rest": 9}, "states_at_the_fermi_level_per_eV_per_atom_of_its_element": {"Tm 5d": 0.46, "Cd 4d": 0.013, "Ge 4s": 0.004, "Ge 4p": 0.14}}, "structure": {"cell": {"a": 7.195, "c": 4.122}, "sites": [["Tm", "4g", 0.178, 0.678, 0], ["Cd", "2b", 0, 0, 0.5], ["Ge", "4h", 0.3779, 0.8779, 0.5]], "relaxed_in": "r²SCAN", "starting_structure": "a calculated one from the Materials Project"}, "ground_state": {"method": "r²SCAN", "program": "our DFT code", "energy_above_hull_meV_per_atom": 0, "magnetic_order_without_4f_moments": "none"}, "notes_on_the_results": {"notes": ["Within 1.5 eV of the Fermi level the density of states, per eV and atom and averaged over about 0.1 eV, is highest (0.88) at the upper end of that range. Within 1.5 eV of the Fermi level it is lowest (0.21) at +0.40 eV."]}, "run_times": {"this_property": ["Our DFT code, r²SCAN single point with density of states (10 atoms, 225 k-points, 1,296-point k-mesh for the density of states): 16 s on 16 vCPUs (AMD EPYC)."]}}